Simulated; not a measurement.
{"formula": "RaPuCl6", "space_group": "R-3", "property": "band gap", "method": {"name": "HSE06, without phonons or spin–orbit coupling", "program": "dft", "known_error": "We have no test on such magnets, and in our tests on four magnetic dioxides of actinides HSE06 missed the measured gap by 0.3 eV on average."}, "notes": ["The least direct gap is taken within one spin.", "Spin–orbit coupling, which is left out, splits a partly filled f shell, and may change this gap markedly.", "Coordinates of k are in the reciprocal axes of the conventional cell.", "The remaining notes are on the crystal's structure and ground state.", "Nearly all the compounds of Ra from which the hull is built are copies of like elements' compounds, so a missing competing phase is likelier than usual.", "A partly filled 5f shell has several states in r²SCAN, and a calculation can end in one that is up to 0.1 eV per atom above the lowest, with another gap and another ranking of the magnetic orders.", "r²SCAN puts the filled 5f levels of plutonium too high and the empty ones too low, so the real gap may be much wider than r²SCAN's, as it was by 1.5 to 2 eV in our tests of three dioxides.", "r²SCAN+rVV10 can choose the wrong magnetic order, or give one to a crystal that really has none."], "caution": "The crystal's structure or ground state is in some doubt; see the notes after the results.", "structure": {"cell": {"a": 6.761, "c": 19.692}, "sites": [["Ra", "3a", 0, 0, 0], ["Pu", "3b", 0, 0, 0.5], ["Cl", "18f", 0.0612, 0.3348, 0.4214]], "relaxed_in": "r²SCAN+rVV10", "starting_structure": "a guess, made by putting other elements into another crystal's structure, with its cell estimated from like compounds, by learned potentials and a fit to DFT's volumes"}, "values": {"band_gap_eV": 2.83, "gap_type": "indirect", "valence_top_at": "Γ", "conduction_bottom_at": "zone-boundary point k = (0, 0, 1.5)", "least_direct_gap_eV": 2.93, "least_direct_gap_at": "zone-boundary point k = (0, 0, 1.5)", "band_gap_with_spin_orbit_eV": null}, "ground_state": {"method": "r²SCAN+rVV10", "program": "dft", "energy_above_hull_meV_per_atom": 52, "band_gap_eV": 1.2, "band_gap_with_spin_orbit_eV": 1.29, "magnetic_order": "ferromagnetic", "kind_of_order_is_decided_in_this_method": false}, "notes_on_the_results": {"notes": ["Both edges belong to the majority spin.", "HSE06 with spin–orbit coupling isn't set up here for magnets. The change that the coupling makes in r²SCAN+rVV10 would leave a gap of 2.92 eV, but what it does to this partly filled shell there needn't hold in HSE06.", "The remaining notes are on the crystal's structure and ground state.", "The ground state's moments on plutonium are the spins alone, without the orbital moments that spin–orbit coupling brings. The real moments on plutonium, and their order, may be quite different, or they may vanish.", "The magnetic order is undecided, since the lowest states are too close to rank with confidence.", "The gap depends on the order: in r²SCAN+rVV10 and on the same k-points, another state, with opposed spins and no net moment, has a gap that is 0.08 eV wider."]}, "run_times": {"this_property": ["HSE06 single point with band energies, 2 runs (8 atoms, 3×3×3 k-mesh, bands at 3 k-points, spin-polarised): 3.1 to 4.0 min each on 16 vCPUs (Intel Xeon).", "PBEsol+U single point, 2 runs (8 atoms, 16 k-points, spin-polarised): 6 to 10 s each on 4 vCPUs (Intel Xeon).", "PBEsol+U search for the lowest filling of the orbitals (8 atoms, 16 k-points, spin-polarised, light settings): 1.9 min on 4 vCPUs (Intel Xeon).", "Together these used 2.1 vCPU-hours."]}}